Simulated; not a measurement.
{"formula": "YZnTe2", "space_group": "Amm2", "property": "plasma frequency and Fermi velocity", "method": {"name": "r²SCAN+rVV10", "program": "The DFT code and BoltzTraP2 26.3.1", "known_error": "In our tests on 28 metals, its plasma frequencies missed the measured ones by 13% in the median and were mostly too high, most of all in the magnets Fe and FeSn, at 1.7 and 2.6 times the measured."}, "notes": ["BoltzTraP2 interpolated the bands from 318 irreducible k-points. The sums over the Fermi surface are at 300 K, without spin–orbit coupling. The plasma frequency is Drude's, unscreened. All electrons are taken to have one mean free path λ, which isn't calculated. Correlations that make electrons heavier are left out."], "values": {"plasma_frequency_eV": 4.15, "rms_fermi_velocity_1e5_m_per_s": 9.48, "resistivity_times_mean_free_path_1e-16_ohm_m2": 27.2, "lowest_plasma_frequency_eV": 1.06, "highest_plasma_frequency_eV": 5.24, "resistivity_times_mean_free_path_along_best_axis_1e-16_ohm_m2": 17.2, "resistivity_times_mean_free_path_along_worst_axis_1e-16_ohm_m2": 451}, "structure": {"cell": {"a": 4.212, "b": 4.074, "c": 12.138}, "sites": [["Y", "2a", 0, 0, 0], ["Zn", "2b", 0.5, 0, 0.1984], ["Te", "2a", 0, 0, 0.694], ["Te", "2b", 0.5, 0, 0.4185]], "relaxed_in": "r²SCAN+rVV10", "starting_structure": "a calculated one from the Alexandria database"}, "ground_state": {"method": "r²SCAN+rVV10", "program": "dft", "energy_above_hull_meV_per_atom": 109, "magnetic_order": "none"}, "notes_on_the_results": {"notes": ["The plasma frequency is 5.24 eV along b, 4.80 along a and 1.06 along c, with a root mean square of 4.15. On their own k-mesh, these sums have 0.19 states per eV and atom at the Fermi level.", "The resistivity times λ is 17.2 × 10⁻¹⁶ Ω m² along b, 20.1 along a and 451 along c, with a harmonic mean of 27.2."]}, "run_times": {"this_property": ["r²SCAN+rVV10 single point with band energies (4 atoms, 400 k-points, bands at 132 k-points): 21 s on 4 vCPUs (Intel Xeon).", "r²SCAN+rVV10 single point with band energies, 2 runs (4 atoms, 400 k-points): 5 s (bands at 320 k-points) and 11 s (bands at 318 k-points) on 16 vCPUs.", "BoltzTraP2, band interpolation and Boltzmann transport, 2 runs (4 atoms, 1 band): 3 s (132 irreducible k-points) and 3 s (318 irreducible k-points) on 4 vCPUs (Intel Xeon).", "Together these used 6.1 vCPU-minutes."]}}